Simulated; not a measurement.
{"formula": "Sr2Pd3Ag", "space_group": "P6_3/mmc", "property": "optical response and colour of a metal", "method": {"name": "r²SCAN", "program": "dft", "known_error": "In our tests on 21 metals, its reflectance near 633 nm missed the measured one by 4 percentage points in the median, but by 19 to 28 in copper, TiN and AuAl₂, and in an earlier test by 38 in VN."}, "notes": ["The spectrum is that of independent particles, without local fields or spin–orbit coupling. The free electrons' damping isn't calculated, but taken as 0.1 eV. The transitions between bands are smeared by 0.1 eV, and their lifetimes, which would smooth peaks and dips, are left out.", "A reflectance is a flat surface's at normal incidence, and the colour is that of its mirror reflection in daylight. They and ε are means over polarisations. The film is free-standing and has that mean ε, and the sunlight is AM1.5G. The sphere is far smaller than the wavelength, and a value for a range is a mean over photon energy.", "The lowest plasmon is taken as the first energy at which ε₁ rises through zero with an ε₂ under 2, or under 5 if that zero is sharp. The strongest peak of energy loss can lie far higher."], "values": {"unscreened_plasma_energy_of_free_electrons_eV": 3.09, "least_unscreened_plasma_energy_over_polarisations_eV": 3.01, "polarisation_of_plasmon_and_onset": "none, as they are those of the mean ε", "lowest_plasmon_eV": 7.45, "interband_onset_eV": null, "reflectance_percent": {"450 nm": 48, "550 nm": 53, "633 nm": 53, "650 nm": 53}, "permittivity_at_633_nm": {"ε1": -1.2, "ε2": 17}, "interband_ε2": {"0.5 eV": 32, "0.75 eV": 41, "1 eV": 27, "1.25 eV": 23, "1.5 eV": 20, "2 eV": 17, "3 eV": 11, "5 eV": 4.1}, "plasmonic_quality_−ε1/ε2_at_633_nm": 0.07, "colour_CIELAB": {"L*": 78, "a*": 0, "b*": 4, "C*": 4}, "sunlight_absorbed_by_an_opaque_piece_percent": 46, "daylight_through_a_10_nm_film_percent": 29, "width_of_hyperbolic_range_eV": 0.0, "absorption_of_a_small_sphere_in_water_um2_per_um3": {"400 to 700 nm": 20, "700 to 1350 nm": 6.2}, "mean_interband_ε2_from_800_to_2500_nm": 29}, "structure": {"cell": {"a": 5.66, "c": 9.112}, "sites": [["Sr", "4f", "1/3", "2/3", 0.0671], ["Pd", "6h", 0.8319, 0.6638, 0.25], ["Ag", "2a", 0, 0, 0]], "relaxed_in": "r²SCAN", "starting_structure": "a calculated one from the Alexandria database"}, "ground_state": {"method": "r²SCAN", "program": "dft", "energy_above_hull_meV_per_atom": 20, "magnetic_order": "none"}, "notes_on_the_results": {"notes": ["The free electrons' plasma energy is 3.09 eV (3.0 across c and 3.2 along c). The mean ε₁ first rises through zero at 0.55 eV, but with an ε₂ of 38 that is too damped to count as a plasmon. The lowest zero that is sharp, or has little loss, is the plasmon at 7.45 eV. By axis, the lowest plasmons are: 7.37 eV (a zero at 0.51 eV is too damped) across c and 7.77 eV (a zero at 0.62 eV is too damped) along c.", "Up to 8 eV, the mean ε₂ of the transitions between bands has a local peak of 41 at 0.8 eV. It is already over 1 at 0.3 eV, the lowest energy that is looked at, so no onset is given. A clear window, in which it stays under 1 just above the plasmon, is looked for only where the plasmon lies under 5 eV.", "At 633 nm, by axis, ε is −3.6 + 19i across c and 3.6 + 15i along c. Depending on the polarisation, it reflects 57% across c and 45% along c, a contrast of 11 points by the unrounded values.", "The absorption of a small sphere of it in water has no strong, clear peak between 0.5 and 5 eV, but rises to 98 μm² per μm³ by 5 eV. The sphere's plasmon needs ε₁ near −3.5 and a small ε₂.", "From 1.46 eV to 2.93 eV, ε₁ is negative for one polarisation and positive for another, and that is the widest of several such stretches. But to count as hyperbolic it has to be larger in size than ε₂ in both, and no such range is 0.05 eV wide. Within that stretch it comes nearest at 2.05 eV, where ε is −4.3 + 17i across c and 3.9 + 16i along c.", "The remaining notes are on the crystal's structure and ground state.", "Another structure of this formula, one built by analogy with a form of Sr₂Pd₃Au, in space group R-3m, lies 19 meV per atom below the crystal."]}, "run_times": {"this_property": ["r²SCAN single point with independent-particle optics (12 atoms, 320 k-points, 217 bands, k·p interpolation between the k-points): 99 s on 4 vCPUs (AMD EPYC)."]}}